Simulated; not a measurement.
{"formula": "BaAl2P2", "space_group": "P2_1/c", "property": "relaxed structure and formation energy", "method": {"name": "r²SCAN", "program": "dft", "known_error": "On compounds other than oxides and halides in our tests, it missed measured formation enthalpies by 0.06 eV per atom and volumes by 1.6% on average. Its competing phases and elements may have used any of our builds. Put on one zero, their energies agreed within 0.13 meV per atom in nine of ten, but about one magnetic run in fifty ended in another state."}, "notes": ["A learned potential took the relaxation's first steps, and DFT finished it. No distortion of lower symmetry was looked for, except any that an order of spins or orbitals brings, so the crystal may be unstable against one.", "The hull is built from a list of measured and predicted phases of these elements, in the same method. Most of those were relaxed by a learned potential and then loosely by DFT, which in a few left the potential's cell as it was.", "A label such as Al1 counts that element's sites, in the structure's order.", "The formation energy is relative to bcc Ba, fcc Al and black P (measured enthalpies usually start from red P or else from white P, which lies higher).", "The gap in r²SCAN is typically 20 to 30% too narrow, by our tests."], "caution": "Some of these results are doubtful; see the notes after them.", "values": {"formation_energy_eV_per_atom": -0.905, "energy_above_hull_meV_per_atom": 19, "cohesive_energy_eV_per_atom": 4.1, "band_gap_eV": 1.3, "gap_is_direct": false, "least_direct_gap_eV": 1.38, "density_g_per_cm3": 3.45, "volume_Å3_per_atom": 24.35, "magnetic_order": "none", "dimensions_of_bonding": 3, "is_polar": false, "nearest_neighbours_Å": {"Al–P": 2.41, "Ba–P": 3.2}, "neighbours": {"Ba": "6 P at 3.20 to 3.39 Å [BaP₆ octahedron, angles 73 to 116°]", "Al1": "3 P (2 at 2.42 and 1 at 2.45 Å) and 2 Al at 2.63 and 2.96 Å [AlP₃, with angles of 102, 109 and 113°]", "Al2": "3 P (2 at 2.41 and 1 at 2.44 Å) and 2 Al at 2.63 and 2.96 Å [AlP₃, with angles of 98, 103 and 113°]", "P1": "3 Al (2 at 2.42 and 1 at 2.44 Å) and 3 Ba (1 at 3.22, 1 at 3.33 and 1 at 3.39 Å)", "P2": "3 Al (2 at 2.41 and 1 at 2.45 Å) and 3 Ba (1 at 3.20, 1 at 3.32 and 1 at 3.37 Å)"}, "shortest_distances_of_other_pairs_Å": {"Ba–Al": 3.59}, "lowest_mixture_of_other_formulas": [{"formula": "Ba3Al3P5", "space_group": "R-3c", "share_of_atoms": 0.733, "formation_energy_eV_per_atom": -1.125, "structure_is_from": "the Materials Project"}, {"formula": "AlP", "space_group": "F-43m", "share_of_atoms": 0.133, "formation_energy_eV_per_atom": -0.746, "structure_is_from": "the Materials Project"}, {"formula": "Al", "share_of_atoms": 0.133}], "energy_above_that_mixture_meV_per_atom": 19}, "structure": {"cell": {"a": 7.476, "b": 9.712, "c": 7.412, "beta": 115.18}, "sites": [["Ba", "4e", 0.0818, 0.0985, 0.2741], ["Al", "4e", 0.4373, 0.7131, 0.8788], ["Al", "4e", 0.4428, 0.0057, 0.769], ["P", "4e", 0.2388, 0.6797, 0.0613], ["P", "4e", 0.298, 0.1179, 0.9655]], "relaxed_in": "r²SCAN", "before_relaxation": {"source": "a guess, made by putting other elements into another crystal's structure, and relaxing or resizing it with learned potentials", "space_group": "P2_1/c", "cell": {"a": 7.442, "b": 9.76, "c": 7.4, "beta": 115.04}, "sites": [["Ba", "4e", 0.077, 0.0985, 0.2681], ["Al", "4e", 0.4345, 0.7134, 0.8753], ["Al", "4e", 0.4438, 0.0059, 0.7693], ["P", "4e", 0.2371, 0.6766, 0.0594], ["P", "4e", 0.299, 0.1203, 0.9667]]}}, "notes_on_the_results": {"notes": ["Through its 6 P, Ba shares edges with 6 Ba and 2 Al, and corners with 14 Al. Through its 3 P, Al1 shares edges with 1 Ba and 1 Al, and corners with 7 Ba and 4 Al (Al–P–Al 95 to 103°). Through its 3 P, Al2 shares edges with 1 Ba and 2 Al, and corners with 7 Ba and 2 Al (Al–P–Al 95 to 96°).", "Learned potentials relaxed some other structures of this formula and put them higher, and DFT didn't calculate them, so one may still be lower. The nearest is in space group P2_1/m, and is estimated to lie about 30 meV per atom higher.", "The relaxed crystal is itself among the listed phases, one built by analogy with a form of BaGa₂P₂.", "No moments survive from a start with parallel spins.", "The band gap is indirect, from Γ to a point near k = (0.31, 0, −0.05). At their nearest, the two edges' k-points lie 0.28 Å⁻¹ apart. The least direct gap lies at a point near k = (0.25, 0.06, −0.06). Here k is in the reciprocal axes of the conventional cell."]}, "run_times": {"relaxation_and_ground_state": ["The learned potential PET-MAD, first guess at the structure, which DFT may not use (20 atoms): 11 s on 4 vCPUs (AMD EPYC).", "r²SCAN single point, 2 runs (20 atoms): 8 s (3×3×3 k-mesh, spin-polarised) and 8 s (90 k-points) on 16 vCPUs (AMD EPYC).", "r²SCAN relaxation (20 atoms, 3×3×3 k-mesh, 6 steps): 13 s on 16 vCPUs (AMD EPYC).", "r²SCAN single point with band energies, 3 runs (20 atoms, 3×3×3 k-mesh): from 11 s (bands at 81 k-points) to 15 s (bands at 45 k-points) on 16 vCPUs (AMD EPYC), summing to 39 s.", "Together these used 19 vCPU-minutes."]}}